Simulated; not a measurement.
{"formula": "TlInSnBr6", "space_group": "P312", "property": "refractive index and optical absorption", "method": {"name": "r²SCAN+rVV10 by independent particles, moved to HSE06's gap, without excitons, local fields, phonons or spin–orbit coupling", "program": "dft", "known_error": "In our tests on 54 crystals with direct gaps over 1.2 eV, it missed the refractive index measured below the gap by 3% on average, while Abbe numbers were about a quarter too high, and absorption near the edge was often only half the measured."}, "notes": ["If p, d or f levels of Tl form a band edge, spin–orbit coupling mixes them, which can brighten a weak or forbidden transition, though not one that parity forbids.", "The onsets share the error of HSE06's gap. In our tests on 31 oxides and halides of Zn, Cd, Ga, In, Ge, Sn or Sb, HSE06's gap was nearly always narrower than the measured one, by 0.55 eV on average.", "In our tests on five halides of Tl or Pb, HSE06's gap with the coupling was 0.4 to 1.0 eV narrower than the measured one.", "Coordinates of k are in the reciprocal axes of the conventional cell.", "The remaining notes are on the crystal's structure and ground state.", "Without spin–orbit coupling, the gap in r²SCAN+rVV10 of a halide of Tl or Pb is typically about 10% too narrow.", "With spin–orbit coupling a gap in r²SCAN+rVV10 is usually too narrow, so it needn't be nearer the real one than the gap without."], "caution": "Some of these results are doubtful; see the notes after them.", "structure": {"cell": {"a": 7.356, "c": 6.828}, "sites": [["Tl", "1a", 0, 0, 0], ["In", "1d", "1/3", "2/3", 0.5], ["Sn", "1f", "2/3", "1/3", 0.5], ["Br", "6l", 0.029, 0.381, 0.2663]], "relaxed_in": "r²SCAN+rVV10", "starting_structure": "a calculated one from the Alexandria database"}, "values": {"refractive_index_at_long_wavelengths": 2.08, "electronic_permittivity": 4.33, "refractive_index_at_589_nm": 2.19, "refractive_index_at_589_nm_by_polarisation": {"across c": 2.2, "along c": 2.16}, "birefringence_at_long_wavelengths": 0.035, "birefringence_at_589_nm": 0.036, "abbe_number": null, "onset_of_direct_absorption_at_1_per_μm_eV": 3.01, "onset_above_band_gap_eV": 0.49, "onset_of_direct_absorption_at_10_per_μm_eV": 3.94, "direct_absorption_at_589_nm_per_μm": 0, "efficiency_of_an_ideal_solar_cell_0.5_μm_thick_by_direct_absorption_percent": 3.7}, "ground_state": {"method": "r²SCAN+rVV10", "program": "dft", "energy_above_hull_meV_per_atom": 53, "magnetic_order": "none"}, "notes_on_the_results": {"notes": ["Every transition is moved up by 0.56 eV, which makes the least direct gap 2.87 eV, as in HSE06. The band gap in HSE06 is 2.51 eV, and without phonons nothing is absorbed between the two.", "The transition across r²SCAN+rVV10's least direct gap, at a point near k = (0.33, 0.33, 0.25), is weak: its Kane energy 2|p|²/m is 0.02 eV, as a mean over polarisations (0.03 across c and 0.00 along c). The first transition at that point whose mean Kane energy is 1 eV or more lies 1.71 eV higher.", "The polarisations' onsets lie close together: their spread, from where one reaches 1 per μm to where all do, is 0.04 eV.", "Up to 10 eV, the mean ε₂, smoothed by 0.1 eV, has peaks of 0.42 at 3.1 eV, 4.9 at 4.9 eV, 8.0 at 6.1 eV and 4.2 at 9.1 eV.", "The mean index rises by 0.0923 from 656 to 486 nm, for an Abbe number of 12.9, which doesn't count, since with phonons the crystal would absorb some of that light across its indirect gap.", "Sunlight (AM1.5G) offers 6.0 mA/cm² above the band gap of 2.51 eV, of which a film 500 nm thick on a mirror, with no reflection at its front, absorbs 1.8 by direct transitions. With only the radiative loss of a perfect absorber with that gap, a film's efficiency would be 3.7%. With so indirect a gap a real film also absorbs with a phonon's help, as silicon does, and could be far more efficient.", "Spin–orbit coupling, which is left out, narrows the least direct gap by 0.17 eV, and may move the onsets by as much."]}, "run_times": {"this_property": ["HSE06 single point with band energies (9 atoms, 36 k-points, bands at 4 k-points): 37 s on 16 vCPUs (Intel Xeon).", "r²SCAN+rVV10 single point with independent-particle optics (9 atoms, 4×4×4 k-mesh, 96 bands, k·p interpolation between the k-points): 23 s on 4 vCPUs (AMD EPYC).", "r²SCAN+rVV10 single point with independent-particle optics (9 atoms, 4×4×4 k-mesh, 1 k-point for the optics, 19 empty bands): 11 s on 4 vCPUs (AMD EPYC).", "Together these used 12 vCPU-minutes."]}}